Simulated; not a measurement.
{"material": "monolayer Sb₂Te₃ on Nb(110)", "family": "contacts to monolayer semiconductors", "design": {"channel": "Sb2Te3", "contact": "Nb", "face": null}, "system": "monolayer Sb₂Te₃ on Nb(110)", "channel": "Sb₂Te₃", "contact": "Nb", "contact_structure": "bcc", "contact_face": "(110)", "method": "One unstrained sheet on a slab of the contact, relaxed in r²SCAN+rVV10 by our DFT code, with 0.1 eV of Gaussian smearing, from a structure that the learned potential PET-MAD had chosen and relaxed. The free sheet's HSE06 band edges, with spin–orbit shifts from r²SCAN in VASP, are placed by the electrostatic potential at the sheet's innermost atoms. The values are the cells' weighted mean.", "check_against_measurements": {"summary": "Against published spectra of 18 monolayers on clean conductors (such as those of Bruix et al.), hole barriers were 0.20 eV off (root mean square, and 0.64 at worst), and the change from one channel to another 0.13 eV off, while three monolayer transistors' electron barriers (Xing et al. and Liu et al.) were 0.16 to 0.63 eV under the calculated ones. The change from one contact to another is much less sure: in those spectra it was 0.23 eV off, no better than predicting no change (0.20), and in devices, mostly of thicker flakes that were calculated as one sheet, it was 0.34 eV off against 0.42, a gain that rests on one laboratory's series, with only 5 of 14 large calculated changes measured at half their size or more. One more measured contact gave no result, as its relaxation didn't settle. A later comparison, with one spectrum each of MoSSe, WSSe, PtTe₂, phosphorene, arsenene and PbI₂ (such as that of Sakano et al.), was worse: their hole barriers were 0.38 eV off (0.73 for phosphorene), and a change of channel 0.41 eV, against 0.73 for predicting none. Beyond those, only the dichalcogenides of Mo and W, PtSe₂, InSe and GaSe were compared. The other properties, the metallic compounds and most of the other contacts weren't.", "properties": {"electron barrier": {"bar": "missed, with an error of 0.23 eV in a change of contact in spectra, against 0.20 for predicting no change, though it met the bar in devices and, over all the spectra, for a change of channel", "least_change_taken_as_resolved": "0.45 eV"}, "hole barrier": {"bar": "missed, with an error of 0.23 eV in a change of contact in spectra, against 0.20 for predicting no change, though it met the bar in devices and, over all the spectra, for a change of channel", "least_change_taken_as_resolved": "0.45 eV"}}, "failed": {"a barrier's change between two contacts, against spectra": "an error in a change of 0.23 eV, against a bar of 0.40 and 0.20 for predicting no change, though it beat that against devices"}}, "limits": "This is an ideal, clean and static contact to an undoped sheet, unlike a metal that is evaporated straight onto one. The free sheet's edges are moved rigidly, which leaves out the contact's screening of the gap and the mixing of their states. Barriers read from transistors can be far lower. Only pure Fe, Co and Ni have spin, and no charge density wave is looked for, though a contact's free top layer can relax into one. The sheet can shift one thin slab's work function by up to about 0.3 eV.", "caution": "Some of these results are doubtful; see the notes after them.", "definitions": "The electron barrier is the sheet's conduction edge less the Fermi level, and the hole barrier the Fermi level less its valence edge. The spacing is between the two facing planes of atoms. The work of separation parts the two without letting either relax.", "free_sheet": {"structure": "quintuple layer", "lattice_A": [4.263, 4.263], "ionisation_energy_eV": 5.16, "electron_affinity_eV": 4.426}, "values": {"electron_barrier_eV": 0.028, "hole_barrier_eV": 0.706, "work_function_of_slab_underside_eV": 4.609, "vacuum_level_change_on_adding_sheet_eV": -0.066, "rigid_work_of_separation_J_per_m2": 4.023, "spacing_between_outer_planes_A": 2.214}, "cells": [{"contact_thickness": "4 planes", "contact_strains": [0.0405, -0.0147], "area_A2": 62.96, "weight": 0.5, "values": {"electron_barrier_eV": -0.079, "hole_barrier_eV": 0.813, "work_function_of_slab_underside_eV": 4.626, "vacuum_level_change_on_adding_sheet_eV": -0.148, "rigid_work_of_separation_J_per_m2": 3.962, "spacing_between_outer_planes_A": 2.208}, "largest_force_eV_per_A": 0.026, "structure_from_learned_potential": {"cell_A": [[0.0, 7.384, 0.0], [-8.527, 0.0, 0.0], [0.0, 0.0, 31.244]], "symbols": ["Sb", "Sb", "Te", "Te", "Te", "Sb", "Sb", "Te", "Te", "Te", "Sb", "Sb", "Te", "Te", "Te", "Sb", "Sb", "Te", "Te", "Te", "Nb", "Nb", "Nb", "Nb", "Nb", "Nb", "Nb", "Nb", "Nb", "Nb", "Nb", "Nb", "Nb", "Nb", "Nb", "Nb", "Nb", "Nb", "Nb", "Nb", "Nb", "Nb", "Nb", "Nb", "Nb", "Nb", "Nb", "Nb", "Nb", "Nb", "Nb", "Nb"], "positions_A": [[-13.175, 4.781, 18.752], [-13.025, 6.685, 22.436], [-10.911, 5.501, 20.412], [-13.048, 4.177, 24.054], [-11.923, 7.894, 16.249], [-14.182, 7.475, 18.143], [-15.181, 10.298, 22.325], [-13.034, 9.05, 20.467], [-15.221, 7.944, 24.244], [-14.464, 10.564, 16.004], [-8.755, 3.814, 18.744], [-8.836, 6.619, 22.892], [-6.858, 5.528, 20.483], [-8.76, 4.084, 24.242], [-7.804, 6.293, 16.285], [-8.948, 9.502, 16.076], [-10.894, 10.378, 22.303], [-8.778, 8.958, 20.43], [-11.04, 7.945, 24.204], [-11.251, 11.82, 16.01], [-0.028, 0.09, 13.856], [-0.961, 4.659, 13.932], [-2.202, 1.889, 13.957], [-3.184, 6.45, 13.861], [-4.273, 3.708, 13.84], [-5.327, 0.911, 14.073], [-6.391, 5.558, 13.946], [-7.479, 2.783, 13.775], [-6.928, 0.462, 11.568], [-7.994, 5.077, 11.568], [-0.533, 2.308, 11.568], [-1.599, 6.923, 11.568], [-2.665, 4.154, 11.568], [-3.73, 1.385, 11.568], [-4.796, 6.0, 11.568], [-5.862, 3.231, 11.568], [-5.329, 0.923, 9.216], [-6.395, 5.538, 9.216], [-7.461, 2.769, 9.216], [0.0, 0.0, 9.216], [-1.066, 4.615, 9.216], [-2.132, 1.846, 9.216], [-3.198, 6.461, 9.216], [-4.263, 3.692, 9.216], [-3.73, 1.385, 7.0], [-4.796, 6.0, 7.0], [-5.862, 3.231, 7.0], [-6.928, 0.462, 7.0], [-7.994, 5.077, 7.0], [-0.533, 2.308, 7.0], [-1.599, 6.923, 7.0], [-2.665, 4.154, 7.0]]}, "structure_after_dft": {"cell_A": [[0.0, 7.384, 0.0], [-8.527, 0.0, 0.0], [0.0, 0.0, 31.244]], "symbols": ["Sb", "Sb", "Te", "Te", "Te", "Sb", "Sb", "Te", "Te", "Te", "Sb", "Sb", "Te", "Te", "Te", "Sb", "Sb", "Te", "Te", "Te", "Nb", "Nb", "Nb", "Nb", "Nb", "Nb", "Nb", "Nb", "Nb", "Nb", "Nb", "Nb", "Nb", "Nb", "Nb", "Nb", "Nb", "Nb", "Nb", "Nb", "Nb", "Nb", "Nb", "Nb", "Nb", "Nb", "Nb", "Nb", "Nb", "Nb", "Nb", "Nb"], "positions_A": [[-13.361, 4.475, 18.765], [-13.352, 6.675, 22.308], [-11.185, 5.617, 20.264], [-13.394, 4.216, 23.831], [-11.517, 8.006, 16.404], [-14.09, 6.781, 16.564], [-15.495, 10.342, 22.061], [-13.396, 9.187, 20.162], [-15.472, 8.0, 23.989], [-14.421, 10.496, 16.018], [-9.056, 3.832, 18.591], [-9.103, 6.644, 22.614], [-7.075, 5.54, 20.225], [-9.125, 4.162, 23.944], [-8.377, 5.946, 16.228], [-8.766, 9.379, 16.123], [-11.275, 10.379, 22.016], [-9.135, 8.981, 20.262], [-11.323, 8.016, 23.95], [-11.287, 11.658, 16.087], [0.001, 0.048, 13.881], [-0.995, 4.623, 13.992], [-2.18, 1.854, 14.0], [-3.214, 6.431, 14.058], [-4.263, 3.697, 13.88], [-5.283, 0.888, 14.101], [-6.384, 5.552, 14.085], [-7.46, 2.755, 13.817], [-6.928, 0.462, 11.683], [-7.994, 5.077, 11.683], [-0.533, 2.308, 11.683], [-1.599, 6.923, 11.683], [-2.665, 4.154, 11.683], [-3.73, 1.385, 11.683], [-4.796, 6.0, 11.683], [-5.862, 3.231, 11.683], [-5.329, 0.923, 9.379], [-6.395, 5.538, 9.379], [-7.461, 2.769, 9.379], [0.0, 0.0, 9.379], [-1.066, 4.615, 9.379], [-2.132, 1.846, 9.379], [-3.198, 6.461, 9.379], [-4.263, 3.692, 9.379], [-3.73, 1.385, 7.199], [-4.796, 6.0, 7.199], [-5.862, 3.231, 7.199], [-6.928, 0.462, 7.199], [-7.994, 5.077, 7.199], [-0.533, 2.308, 7.199], [-1.599, 6.923, 7.199], [-2.665, 4.154, 7.199]]}}, {"contact_thickness": "5 planes", "contact_strains": [0.0405, -0.0147], "area_A2": 62.96, "weight": 0.5, "values": {"electron_barrier_eV": 0.134, "hole_barrier_eV": 0.6, "work_function_of_slab_underside_eV": 4.592, "vacuum_level_change_on_adding_sheet_eV": 0.016, "rigid_work_of_separation_J_per_m2": 4.084, "spacing_between_outer_planes_A": 2.22}, "largest_force_eV_per_A": 0.033, "structure_from_learned_potential": {"cell_A": [[0.0, 7.384, 0.0], [-8.527, 0.0, 0.0], [0.0, 0.0, 33.487]], "symbols": ["Sb", "Sb", "Te", "Te", "Te", "Sb", "Sb", "Te", "Te", "Te", "Sb", "Sb", "Te", "Te", "Te", "Sb", "Sb", "Te", "Te", "Te", "Nb", "Nb", "Nb", "Nb", "Nb", "Nb", "Nb", "Nb", "Nb", "Nb", "Nb", "Nb", "Nb", "Nb", "Nb", "Nb", "Nb", "Nb", "Nb", "Nb", "Nb", "Nb", "Nb", "Nb", "Nb", "Nb", "Nb", "Nb", "Nb", "Nb", "Nb", "Nb", "Nb", "Nb", "Nb", "Nb", "Nb", "Nb", "Nb", "Nb"], "positions_A": [[-4.802, 6.136, 18.318], [-6.934, 8.144, 24.746], [-4.819, 6.897, 22.562], [-6.836, 5.735, 26.488], [-7.184, 8.615, 18.405], [-8.861, 9.287, 21.313], [-8.875, 11.69, 24.684], [-6.801, 10.638, 22.656], [-9.002, 9.298, 26.353], [-7.706, 12.164, 18.325], [-3.12, 5.285, 20.993], [-2.781, 7.836, 24.591], [-0.418, 6.792, 22.741], [-2.616, 5.55, 26.439], [-1.792, 7.136, 18.233], [-4.841, 10.693, 19.286], [-4.764, 11.783, 24.914], [-2.572, 10.501, 22.852], [-4.739, 9.356, 26.473], [-2.097, 10.618, 18.487], [0.048, 0.008, 16.183], [-1.122, 4.663, 16.241], [-2.135, 1.81, 16.109], [-3.243, 6.452, 16.052], [-4.238, 3.672, 16.374], [-5.332, 0.994, 16.203], [-6.37, 5.553, 16.044], [-7.482, 2.839, 16.149], [-6.928, 0.462, 13.852], [-7.994, 5.077, 13.852], [-0.533, 2.308, 13.852], [-1.599, 6.923, 13.852], [-2.665, 4.154, 13.852], [-3.73, 1.385, 13.852], [-4.796, 6.0, 13.852], [-5.862, 3.231, 13.852], [-5.329, 0.923, 11.539], [-6.395, 5.538, 11.539], [-7.461, 2.769, 11.539], [0.0, 0.0, 11.539], [-1.066, 4.615, 11.539], [-2.132, 1.846, 11.539], [-3.198, 6.461, 11.539], [-4.263, 3.692, 11.539], [-3.73, 1.385, 9.196], [-4.796, 6.0, 9.196], [-5.862, 3.231, 9.196], [-6.928, 0.462, 9.196], [-7.994, 5.077, 9.196], [-0.533, 2.308, 9.196], [-1.599, 6.923, 9.196], [-2.665, 4.154, 9.196], [-2.132, 1.846, 7.0], [-3.198, 6.461, 7.0], [-4.263, 3.692, 7.0], [-5.329, 0.923, 7.0], [-6.395, 5.538, 7.0], [-7.461, 2.769, 7.0], [0.0, 7.384, 7.0], [-1.066, 4.615, 7.0]]}, "structure_after_dft": {"cell_A": [[0.0, 7.384, 0.0], [-8.527, 0.0, 0.0], [0.0, 0.0, 33.487]], "symbols": ["Sb", "Sb", "Te", "Te", "Te", "Sb", "Sb", "Te", "Te", "Te", "Sb", "Sb", "Te", "Te", "Te", "Sb", "Sb", "Te", "Te", "Te", "Nb", "Nb", "Nb", "Nb", "Nb", "Nb", "Nb", "Nb", "Nb", "Nb", "Nb", "Nb", "Nb", "Nb", "Nb", "Nb", "Nb", "Nb", "Nb", "Nb", "Nb", "Nb", "Nb", "Nb", "Nb", "Nb", "Nb", "Nb", "Nb", "Nb", "Nb", "Nb", "Nb", "Nb", "Nb", "Nb", "Nb", "Nb", "Nb", "Nb"], "positions_A": [[-4.8, 6.026, 18.25], [-8.126, 7.152, 24.566], [-6.013, 5.805, 22.595], [-8.12, 4.658, 26.354], [-7.401, 8.557, 18.449], [-10.214, 8.41, 21.331], [-10.185, 10.699, 24.678], [-8.014, 9.595, 22.674], [-10.2, 8.291, 26.26], [-7.625, 12.071, 18.326], [-4.334, 4.425, 20.667], [-3.916, 6.939, 24.448], [-1.661, 5.837, 22.487], [-3.795, 4.613, 26.344], [-1.776, 6.988, 18.212], [-4.549, 9.374, 18.773], [-5.98, 10.84, 24.814], [-3.904, 9.501, 22.752], [-5.933, 8.234, 26.262], [-2.04, 10.777, 18.537], [0.054, 0.012, 16.152], [-1.085, 4.631, 16.21], [-2.102, 1.799, 16.194], [-3.228, 6.459, 15.995], [-4.211, 3.652, 16.284], [-5.362, 0.959, 16.253], [-6.386, 5.523, 16.042], [-7.468, 2.802, 16.158], [-6.928, 0.462, 13.857], [-7.994, 5.077, 13.857], [-0.533, 2.308, 13.857], [-1.599, 6.923, 13.857], [-2.665, 4.154, 13.857], [-3.73, 1.385, 13.857], [-4.796, 6.0, 13.857], [-5.862, 3.231, 13.857], [-5.329, 0.923, 11.598], [-6.395, 5.538, 11.598], [-7.461, 2.769, 11.598], [0.0, 0.0, 11.598], [-1.066, 4.615, 11.598], [-2.132, 1.846, 11.598], [-3.198, 6.461, 11.598], [-4.263, 3.692, 11.598], [-3.73, 1.385, 9.287], [-4.796, 6.0, 9.287], [-5.862, 3.231, 9.287], [-6.928, 0.462, 9.287], [-7.994, 5.077, 9.287], [-0.533, 2.308, 9.287], [-1.599, 6.923, 9.287], [-2.665, 4.154, 9.287], [-2.132, 1.846, 7.116], [-3.198, 6.461, 7.116], [-4.263, 3.692, 7.116], [-5.329, 0.923, 7.116], [-6.395, 5.538, 7.116], [-7.461, 2.769, 7.116], [0.0, 7.384, 7.116], [-1.066, 4.615, 7.116]]}}], "notes_on_the_results": {"notes": ["a bond in the sheet has changed by over 10%, so the barriers only say where the free sheet's edges would lie"]}, "run_times": ["starting structure from the learned potential PET-MAD, 2 runs (52 to 60 atoms): 62 to 70 s each on 16 vCPUs (AMD EPYC).", "r²SCAN+rVV10 relaxation in our DFT code, 4 runs (52 to 60 atoms): 229 to 1,689 s each on 16 vCPUs (AMD EPYC).", "r²SCAN+rVV10 single point in our DFT code, 2 runs (52 to 60 atoms): 145 to 186 s each on 16 vCPUs (AMD EPYC).", "r²SCAN+rVV10 single points on the whole and its two parts in our DFT code, 2 runs (52 to 60 atoms): 144 to 225 s each on 16 vCPUs (AMD EPYC)."]}